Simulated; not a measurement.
{"formula": "Ba2AgO2Br", "space_group": "R-3m", "property": "electric field gradients and quadrupole couplings", "method": {"name": "r²SCAN+rVV10", "program": "dft", "known_error": "In our tests on 74 crystals, 83 quadrupole couplings of various elements lay typically 10% from the measured ones, and within 25% four times in five, though small ones can be far off."}, "notes": ["The gradients are for atoms at rest. Vzz is the tensor's principal value of largest size. A coupling is the size of eQVzz/h, for the isotope's tabulated quadrupole moment Q (Stone, IAEA, INDC(NDS)-0833, 2021).", "The remaining notes are on the crystal's structure and ground state.", "r²SCAN+rVV10 puts Cu's and Ag's filled d levels too high, so such a compound's gap is typically 0.8 to 1.5 eV too narrow, and can close."], "structure": {"cell": {"a": 4.253, "c": 30.577}, "sites": [["Ag", "3a", 0, 0, 0], ["Ba", "6c", 0, 0, 0.2447], ["O", "6c", 0, 0, 0.066], ["Br", "3b", 0, 0, 0.5]], "relaxed_in": "r²SCAN+rVV10", "starting_structure": "a calculated one, made by putting other elements into a structure from the Materials Project or the Crystallography Open Database and relaxing it with the learned potential PET-OMat"}, "values": {"sites": {"Ag": {"Vzz_1e21_V_per_m2": -24.6, "asymmetry": 0.0}, "Ba": {"Vzz_1e21_V_per_m2": 15.4, "asymmetry": 0.0, "isotope": "137Ba", "quadrupole_coupling_size_MHz": 87.6, "highest_NQR_line_MHz": 43.8}, "O": {"Vzz_1e21_V_per_m2": 8.5, "asymmetry": 0.0, "isotope": "17O", "quadrupole_coupling_size_MHz": 5.26, "highest_NQR_line_MHz": 1.58}, "Br": {"Vzz_1e21_V_per_m2": 2.43, "asymmetry": 0.0, "Vzz_axis": "along c", "isotope": "79Br", "quadrupole_coupling_size_MHz": 18.1, "highest_NQR_line_MHz": 9.07}}}, "ground_state": {"method": "r²SCAN+rVV10", "program": "dft", "energy_above_hull_meV_per_atom": 27, "magnetic_order": "none"}, "notes_on_the_results": {"notes": ["By Löwdin's projections, Br's p orbital along the axis of Vzz holds 1.78 electrons, and the two across it 1.82 each on average. These counts move charge from anions to cations, so they compare only between sites with like neighbours, and to about 0.03 electron. In our tests an imbalance of under 0.2 electron followed the gradient poorly."]}, "run_times": {"this_property": ["r²SCAN+rVV10 single point with electric field gradients (6 atoms, 338 k-points): 25 s on 4 vCPUs (Intel Xeon).", "r²SCAN+rVV10 single point (6 atoms, 338 k-points): 26 s on 4 vCPUs (Intel Xeon).", "Together these used 3.4 vCPU-minutes."]}}